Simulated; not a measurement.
{"formula": "Sc3MgC", "space_group": "Pmmm", "property": "orbital make-up of the electronic states", "method": {"name": "r²SCAN, with Löwdin's projections of the states", "program": "our DFT code", "known_error": "In our tests on 61 crystals, our DFT code and VASP agreed within 0.05 eV on a centre and 1 point on a share nine times in ten, but another choice of orbitals often changes a share by 10 to 60% of itself, and typically moves a centre by 0.1 eV, or by 0.3 for an early metal's d and 0.7 for a metal's p."}, "notes": ["Our DFT code projects the states on free atoms' orbitals, made orthogonal by Löwdin's method, and our own script averages over energy, so counts and shares are approximate.", "A shell's centre is the mean energy of the middle 80% of its filled states, over all its element's atoms, and its marks are the means around their 10% and 90% points. Its count includes its share of the bonds, so a formally empty shell has one too.", "Energies are from the Fermi level, and states are counted down to −17 eV. A shell may have gaps between its marks, so its centre is a mean and needn't be a level. Weight in a distant band can pull a mark far out, and the centre too.", "Densities of states are of both spins, and are converged to about 5%, except beside narrow peaks and in dips. Those at the Fermi level are averaged over about 0.1 eV, so beside a steep edge they take in its tail.", "The rest of the states lies in shells that aren't named, such as most elements' outer s, or in no orbital, as between the atoms. Most metals' empty p shells aren't projected on, so their neighbours' counts and shares take in part of that weight.", "The d shell of Sc is wide enough to take in part of the neighbours' states, so its weight in the filled states and at the Fermi level can be too high.", "The remaining notes are on the crystal's structure and ground state.", "r²SCAN can give a metal moments that are too large, or that the real one lacks, and can choose the wrong order."], "values": {"filled_shells": {"Sc 3d": {"electrons_per_atom": 1.8, "centre_eV": -1.53, "lower_mark_eV": -4.9, "upper_mark_eV": -0.2}, "C 2p": {"electrons_per_atom": 3.5, "centre_eV": -2.59, "lower_mark_eV": -3.8, "upper_mark_eV": -1.4}}, "states_at_the_fermi_level_per_eV_per_atom": 0.45, "mean_states_per_eV_per_atom_in_ranges_from_the_fermi_level": {"−1.5 to 0 eV": 0.65, "−0.3 to 0 eV": 0.63, "0 to 0.3 eV": 0.49, "0 to 1.5 eV": 0.74}, "shares_at_the_fermi_level_percent": {"Sc 3d": 78, "C 2p": 3, "the rest": 20}, "states_at_the_fermi_level_per_eV_per_atom_of_its_element": {"Sc 3d": 0.58, "C 2p": 0.059}}, "structure": {"cell": {"a": 3.306, "b": 4.591, "c": 6.613}, "sites": [["Sc", "1a", 0, 0, 0], ["Sc", "2t", 0.5, 0.5, 0.2342], ["Mg", "1c", 0, 0, 0.5], ["C", "1e", 0, 0.5, 0]], "relaxed_in": "r²SCAN", "starting_structure": "a calculated one from the Alexandria database"}, "ground_state": {"method": "r²SCAN", "program": "our DFT code", "energy_above_hull_meV_per_atom": 29, "magnetic_order": "antiferromagnetic"}, "notes_on_the_results": {"notes": ["Within 1.5 eV of the Fermi level the density of states, per eV and atom and averaged over about 0.1 eV, is highest (1.01) at −0.55 eV. It stays above half of that from −1.13 to −0.03 eV. Within 1.5 eV of the Fermi level it is lowest (0.34) at −1.40 eV.", "The remaining notes are on the crystal's structure and ground state.", "The crystal lies 29 meV per atom above another structure of this formula, one from OQMD in space group Pm-3m."]}, "run_times": {"this_property": ["Our DFT code, r²SCAN single point with density of states (10 atoms, 264 k-points, 1,400-point k-mesh for the density of states, spin-polarised): 41 s on 16 vCPUs (Intel Xeon)."]}}